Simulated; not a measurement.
{"formula": "Pr7C3Br10", "space_group": "P-1", "property": "relaxed structure and formation energy", "method": {"name": "r²SCAN+rVV10", "program": "our DFT code"}, "notes": ["A learned potential took the relaxation's first steps, and DFT finished it. No distortion of lower symmetry was looked for, except any that an order of spins or orbitals brings, so the crystal may be unstable against one.", "The hull is built from a list of measured and predicted phases of these elements, in the same method. Most of those were relaxed by a learned potential and then loosely by DFT, which in a few left the potential's cell as it was.", "A label such as Pr1 counts that element's sites, in the structure's order.", "The formation energy is relative to double hcp Pr, graphite and solid Br₂.", "Our list of phases has no other structure of this formula, so none was compared.", "Pr is calculated as trivalent, with its 4f electrons held in the core, so their moment and levels are left out. Its PAW file is pslibrary's, regenerated with an added f projector that was set by agreement with VASP.", "Holding 4f in the core leaves false steps in formation energy from one lanthanide to the next. The energy above the hull mostly cancels these steps. A frozen 4f shell overstates the lanthanides' contraction."], "caution": "Some of these results are doubtful; see the notes after them.", "values": {"formation_energy_eV_per_atom": -1.696, "energy_above_hull_meV_per_atom": 0, "band_gap_eV": 0.0, "states_at_fermi_level_per_eV_per_atom": 0.14, "unenhanced_sommerfeld_coefficient_mJ_per_K2_per_mol_of_atoms": 0.33, "density_g_per_cm3": 5.18, "volume_Å3_per_atom": 29.18, "magnetic_order_without_4f_moments": "none", "dimensions_of_bonding": 3, "is_polar": false, "nearest_neighbours_Å": {"C–C": 1.39, "Pr–C": 2.3, "Pr–Br": 2.91}, "neighbours": {"Pr1, Pr5 and Pr6": "1 C at 2.30 to 2.32 Å and 5 Br at 2.91 to 3.21 Å [PrCBr₅ octahedron, uneven bonds, angles 81 to 98°]", "Pr2": "2 C at 2.60 and 2.61 Å (31° apart), 5 Br at 2.93 to 3.12 Å and 1 Pr at 3.61 Å", "Pr3": "2 C at 2.60 and 2.61 Å (31° apart), 5 Br at 2.96 to 3.12 Å and 2 Pr at 3.61 and 3.73 Å", "Pr4": "4 C at 2.65 to 2.71 Å, 4 Br at 3.09 to 3.14 Å and 2 Pr at 3.37 and 3.73 Å", "Pr7": "4 C (1 at 2.69, 1 at 2.70 and 2 at 2.71 Å), 4 Br (1 at 3.08, 2 at 3.12 and 1 at 3.14 Å) and 1 Pr at 3.37 Å", "C1, C2 and C3": "1 C at 1.39 to 1.40 Å and 5 Pr (1 at 2.30 to 2.32 and 4 at 2.60 to 2.71 Å)", "Br1, Br5, Br6, Br8 and Br9": "3 Pr at 2.91 to 3.15 Å", "Br2, Br3 and Br4": "4 Pr at 3.01 to 3.16 Å", "Br7 and Br10": "3 Pr at 2.93 to 3.21 Å"}, "lowest_mixture_of_other_formulas": [{"formula": "Pr10C4Br15", "space_group": "P-1", "share_of_atoms": 0.725, "formation_energy_eV_per_atom": -1.733, "structure_is_from": "the Materials Project"}, {"formula": "Pr4C2Br5", "space_group": "C2/m", "share_of_atoms": 0.275, "formation_energy_eV_per_atom": -1.598, "structure_is_from": "the Materials Project"}], "energy_above_that_mixture_meV_per_atom": 0}, "structure": {"cell": {"a": 9.111, "b": 11.021, "c": 13.34, "alpha": 86.1, "beta": 71.99, "gamma": 66.66}, "sites": [["Pr", "2i", 0.0283, 0.4375, 0.1681], ["Pr", "2i", 0.0888, 0.2829, 0.424], ["Pr", "2i", 0.1846, 0.7915, 0.6854], ["Pr", "2i", 0.1862, 0.0466, 0.0789], ["Pr", "2i", 0.1926, 0.9149, 0.3669], ["Pr", "2i", 0.4292, 0.2578, 0.8962], ["Pr", "2i", 0.441, 0.1178, 0.1805], ["C", "2i", 0.1024, 0.2306, 0.2336], ["C", "2i", 0.1403, 0.1093, 0.2798], ["C", "2i", 0.4814, 0.0609, 0.9771], ["Br", "2i", 0.0211, 0.432, 0.6348], ["Br", "2i", 0.0564, 0.3074, 0.9632], ["Br", "2i", 0.1769, 0.0472, 0.5674], ["Br", "2i", 0.1832, 0.9206, 0.8775], ["Br", "2i", 0.2131, 0.7769, 0.1718], ["Br", "2i", 0.2806, 0.6475, 0.4805], ["Br", "2i", 0.3281, 0.5254, 0.774], ["Br", "2i", 0.3901, 0.3984, 0.0931], ["Br", "2i", 0.4398, 0.1367, 0.6985], ["Br", "2i", 0.4396, 0.2501, 0.3775]], "relaxed_in": "r²SCAN+rVV10", "before_relaxation": {"source": "a calculated one from the Materials Project", "space_group": "P-1", "cell": {"a": 9.18, "b": 11.117, "c": 13.479, "alpha": 86.21, "beta": 72.27, "gamma": 66.69}, "sites": [["Pr", "2i", 0.0313, 0.4359, 0.1694], ["Pr", "2i", 0.0932, 0.281, 0.4217], ["Pr", "2i", 0.1803, 0.7915, 0.6882], ["Pr", "2i", 0.187, 0.048, 0.0789], ["Pr", "2i", 0.1951, 0.9166, 0.3633], ["Pr", "2i", 0.4284, 0.2561, 0.8987], ["Pr", "2i", 0.441, 0.1173, 0.1794], ["C", "2i", 0.1047, 0.2305, 0.233], ["C", "2i", 0.1422, 0.1096, 0.2785], ["C", "2i", 0.4816, 0.0606, 0.9773], ["Br", "2i", 0.0184, 0.4351, 0.6337], ["Br", "2i", 0.0582, 0.31, 0.9648], ["Br", "2i", 0.1715, 0.0456, 0.5656], ["Br", "2i", 0.1815, 0.9208, 0.8781], ["Br", "2i", 0.2163, 0.7792, 0.1709], ["Br", "2i", 0.2718, 0.655, 0.4832], ["Br", "2i", 0.3223, 0.5251, 0.7744], ["Br", "2i", 0.3905, 0.3962, 0.0932], ["Br", "2i", 0.4405, 0.1364, 0.702], ["Br", "2i", 0.4436, 0.2465, 0.3744]]}}, "notes_on_the_results": {"notes": ["The states at the Fermi level are averaged over about 0.1 eV. Its bands overlap so little that this average may be what gives it most of them, so they and the Sommerfeld coefficient are only rough.", "Its formula gives only the ratio of its atoms. Judged by their distances, some form C2 groups.", "Through its 1 to 4 C and 4 to 5 Br, each Pr shares faces with 0 to 3 Pr, edges with 5 to 8 Pr, and corners with 0 to 4 Pr.", "The relaxed crystal is itself among the listed phases, one from the Materials Project, and the Materials Project or the COD lists a sample in its space group.", "No lower state came from starting with parallel or opposed spins.", "It has no gap, as the valence and conduction bands overlap, by at least 0.10 eV.", "Its bands, in r²SCAN+rVV10, touch or overlap only slightly, and that functional can close a real gap."], "on_the_method": {"known_error": "On compounds with a large volume per atom in our tests, it missed measured formation enthalpies by 0.06 eV per atom and volumes by 1.7% on average. Its competing phases and elements may have used any of our builds. Put on one zero, their energies agreed within 0.13 meV per atom in nine of ten, but about one magnetic run in fifty ended in another state."}}, "run_times": {"relaxation_and_ground_state": ["The learned potential PET-OMat, first guess at the structure, which DFT may not use (40 atoms): 9 s on 4 vCPUs (Intel Xeon).", "Our DFT code, r²SCAN+rVV10 single point, 14 runs: from 17 s (40 atoms, 18 k-points, light settings) to 68 s (80 atoms, 12 k-points, spin-polarised, light settings) on 16 vCPUs (AMD EPYC), summing to 8.6 min.", "Our DFT code, r²SCAN+rVV10 relaxation, 2 runs (40 atoms): 38 s (18 k-points, 7 steps) and 72 s (48 k-points, 4 steps) on 16 vCPUs (AMD EPYC).", "Our DFT code, r²SCAN+rVV10 single point with band energies, 3 runs (40 atoms, 48 k-points): from 44 s (bands at 15 k-points) to 2.6 min (bands at 141 k-points) on 16 vCPUs (AMD EPYC), summing to 4.3 min.", "Together these used 3.9 vCPU-hours."]}}